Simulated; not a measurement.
{"formula": "NaFeN", "space_group": "P2_1/c", "property": "magnetic ground state among collinear orders", "method": {"name": "r²SCAN", "program": "dft", "known_error": "On insulators without a U in our tests, it told rightly whether a magnet has a net moment or is an antiferromagnet in 124 of 135, missed measured ordered moments by 0.4 μB on average, and gave an order to 9 of 22 that really have none. Its competing phases and elements may have used any of our builds. Put on one zero, their energies agreed within 0.13 meV per atom in nine of ten, but about one magnetic run in fifty ended in another state."}, "notes": ["The moments are spins alone, and a site's is that within a sphere whose radius is about 0.4 of its atom's shortest bond."], "caution": "Some of these results are doubtful; see the notes after them.", "values": {"magnetic_order": "antiferromagnetic", "kind_of_order_is_decided_in_this_method": true, "net_moment_μB_per_formula_unit": 0.0, "site_moments_μB": {"Fe": [2.67, -2.67]}, "list_of_orders": [{"order": "the ground state's order (spins opposed in all of the Fe–Fe pairs at 2.42 Å, none at 3.02 Å, all at 3.55 Å and all at 4.49 Å)", "energy_meV_per_magnetic_atom": -492}, {"order": "spins opposed in all of the Fe–Fe pairs at 2.42 Å, none at 3.02 Å, all at 3.55 Å and none at 4.49 Å", "energy_meV_per_magnetic_atom": -484}, {"order": "spins opposed in all of the Fe–Fe pairs at 2.42 Å, half at 3.02 Å, half at 3.55 Å and all at 4.49 Å", "energy_meV_per_magnetic_atom": -446}, {"order": "spins opposed in all of the Fe–Fe pairs at 2.42 Å, all at 3.02 Å, none at 3.55 Å and all at 4.49 Å", "energy_meV_per_magnetic_atom": -432}, {"order": "parallel spins (2.0 μB on Fe)", "energy_meV_per_magnetic_atom": 0}]}, "structure": {"cell": {"a": 6.025, "b": 5.274, "c": 6.456, "beta": 124.51}, "sites": [["Na", "4e", 0.1451, 0.0801, 0.2724], ["Fe", "4e", 0.4232, 0.6108, 0.3063], ["N", "4e", 0.3387, 0.6779, 0.5388]], "relaxed_in": "r²SCAN", "starting_structure": "a calculated one from the Alexandria database"}, "ground_state": {"method": "r²SCAN", "program": "dft", "energy_above_hull_meV_per_atom": 0}, "notes_on_the_results": {"notes": ["By their coarse meshes of k-points, the list's energies can be several meV off.", "The crystal's relaxation moved far from the starting structure.", "Spins are opposed in all of the Fe–Fe pairs at 2.42 Å and in none at 3.02 Å. The spins form alternating (001) layers, 2.7 Å apart. The pairs that N bridges at over 140° are Fe–N–Fe at 3.55 Å (143°), all opposed.", "This is the lowest state found from 35 collinear starts. The list's distances and energies, per Fe, are from rougher runs with fewer k-points, on one structure close to the final one. With the two compared states relaxed and with the full k-points, this state lies 414 meV per Fe below parallel spins. The list leaves out further states, from −424 up. In the list, the state at 0 is a metal.", "Parallel spins gain 206 meV per Fe over the state without moments, to which they first led, when they are relaxed from the opposed order's symmetrised structure and larger moments. That shifts atoms by up to 1.04 Å, and the gain includes any tilts or other moves that come with it. The comparison of the orders is with that state.", "Without a U, the gap in r²SCAN of a compound with moments on an open d shell can be several times too narrow."]}}